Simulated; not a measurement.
{"formula": "Sr4In2N", "space_group": "I4_1/amd", "property": "shifts of the vibrations at Γ with pressure", "method": {"name": "harmonic modes at Γ, from force constants by perturbation theory in r²SCAN, in cells with 2% less and more volume, with the shape and atoms relaxed", "program": "The DFT code, with our own scripts for the modes and their slopes", "known_error": "In our only test on a metal, Sb, the slope was nearly twice the measured one, while in 14 insulators without moments, half of 62 measured slopes, all under 10 cm⁻¹ per GPa, were met within 0.4."}, "notes": ["A Grüneisen parameter is −d ln ν/d ln V, and a slope is that times the frequency over the bulk modulus, both at zero pressure and 0 K.", "Under 50 cm⁻¹ neither a Grüneisen parameter nor a slope counts as a value, since a small error in the forces can change them much.", "In our tests, two codes' Grüneisen parameters differed by up to 0.15 for lines above 170 cm⁻¹, and mostly by up to 0.4 for those from 90 to 150, and none under 90 was compared. For a line near 90 cm⁻¹ that pressure softens fast, they were −5.9 and −4.4.", "In our tests on 20 non-magnetic metals in r²SCAN, 1.5 times the k-points along each axis changed the highest line's Grüneisen parameter by 3% or less in 18, and by 10 and 14% in the other two.", "The k-points can move a metal's low modes far: in our tests a denser mesh raised one by half in one metal, and made a large imaginary one real in another."], "caution": "Some of these results are doubtful; see the notes after them.", "values": {"highest_mode_slope_cm-1_per_GPa": 8.4, "highest_mode_gruneisen_parameter": 0.88, "least_gruneisen_parameter_of_modes_from_50_cm-1": 0.3, "modes": [{"frequency_cm-1": 40, "symmetry": "Eg", "allowed_in": "Raman", "gruneisen_parameter": null, "slope_cm-1_per_GPa": null, "kinetic_energy_and_motion": "Sr 69%, In 29%"}, {"frequency_cm-1": 48, "symmetry": "Eu", "allowed_in": "infrared", "gruneisen_parameter": null, "slope_cm-1_per_GPa": null, "kinetic_energy_and_motion": "In 78%, Sr 22%"}, {"frequency_cm-1": 59, "symmetry": "B1g", "allowed_in": "Raman", "gruneisen_parameter": 1.8, "slope_cm-1_per_GPa": 2.9, "kinetic_energy_and_motion": "Sr 97%"}, {"frequency_cm-1": 62, "symmetry": "B2u", "allowed_in": "neither Raman nor infrared", "gruneisen_parameter": 1.8, "slope_cm-1_per_GPa": 3.0, "kinetic_energy_and_motion": "In 85%, Sr 15%"}, {"frequency_cm-1": 64, "symmetry": "Eu", "allowed_in": "infrared", "gruneisen_parameter": 1.3, "slope_cm-1_per_GPa": 2.3, "kinetic_energy_and_motion": "Sr 70%, In 29%"}, {"frequency_cm-1": 69, "symmetry": "Eg", "allowed_in": "Raman", "gruneisen_parameter": 1.5, "slope_cm-1_per_GPa": 2.8, "kinetic_energy_and_motion": "In 57%, Sr 42%"}, {"frequency_cm-1": 73, "symmetry": "Eg", "allowed_in": "Raman", "gruneisen_parameter": 1.4, "slope_cm-1_per_GPa": 2.7, "kinetic_energy_and_motion": "In 76%, Sr 24%"}, {"frequency_cm-1": 73, "symmetry": "B2u", "allowed_in": "neither Raman nor infrared", "gruneisen_parameter": 0.3, "slope_cm-1_per_GPa": 0.7, "kinetic_energy_and_motion": "Sr 91%"}, {"frequency_cm-1": 73, "symmetry": "A2u", "allowed_in": "infrared", "gruneisen_parameter": 2.4, "slope_cm-1_per_GPa": 4.7, "kinetic_energy_and_motion": "In 58%, Sr 42%"}, {"frequency_cm-1": 74, "symmetry": "A1g", "allowed_in": "Raman", "gruneisen_parameter": 0.3, "slope_cm-1_per_GPa": 0.5, "kinetic_energy_and_motion": "Sr 100%"}, {"frequency_cm-1": 82, "symmetry": "Eu", "allowed_in": "infrared", "gruneisen_parameter": 1.0, "slope_cm-1_per_GPa": 2.2, "kinetic_energy_and_motion": "Sr 72%, In 28%"}, {"frequency_cm-1": 90, "symmetry": "B1g", "allowed_in": "Raman", "gruneisen_parameter": 1.3, "slope_cm-1_per_GPa": 3.1, "kinetic_energy_and_motion": "In 98%"}, {"frequency_cm-1": 90, "symmetry": "Eg", "allowed_in": "Raman", "gruneisen_parameter": 1.2, "slope_cm-1_per_GPa": 3.0, "kinetic_energy_and_motion": "Sr 74%, In 26%"}, {"frequency_cm-1": 91, "symmetry": "A1g", "allowed_in": "Raman", "gruneisen_parameter": 1.4, "slope_cm-1_per_GPa": 3.5, "kinetic_energy_and_motion": "In 99%"}, {"frequency_cm-1": 109, "symmetry": "Eg", "allowed_in": "Raman", "gruneisen_parameter": 1.1, "slope_cm-1_per_GPa": 3.2, "kinetic_energy_and_motion": "Sr 88%"}, {"frequency_cm-1": 109, "symmetry": "Eu", "allowed_in": "infrared", "gruneisen_parameter": 1.7, "slope_cm-1_per_GPa": 5.0, "kinetic_energy_and_motion": "Sr 74%, In 26%"}, {"frequency_cm-1": 134, "symmetry": "A2u", "allowed_in": "infrared", "gruneisen_parameter": 0.6, "slope_cm-1_per_GPa": 2.3, "kinetic_energy_and_motion": "Sr 95%"}, {"frequency_cm-1": 140, "symmetry": "B2u", "allowed_in": "neither Raman nor infrared", "gruneisen_parameter": 1.3, "slope_cm-1_per_GPa": 4.9, "kinetic_energy_and_motion": "Sr 94%"}, {"frequency_cm-1": 155, "symmetry": "Eu", "allowed_in": "infrared", "gruneisen_parameter": 1.4, "slope_cm-1_per_GPa": 5.9, "kinetic_energy_and_motion": "Sr 99%"}, {"frequency_cm-1": 156, "symmetry": "B1g", "allowed_in": "Raman", "gruneisen_parameter": 0.7, "slope_cm-1_per_GPa": 3.1, "kinetic_energy_and_motion": "Sr 97%"}, {"frequency_cm-1": 156, "symmetry": "Eg", "allowed_in": "Raman", "gruneisen_parameter": 1.4, "slope_cm-1_per_GPa": 5.8, "kinetic_energy_and_motion": "Sr 100%"}, {"frequency_cm-1": 163, "symmetry": "A1g", "allowed_in": "Raman", "gruneisen_parameter": 1.2, "slope_cm-1_per_GPa": 5.3, "kinetic_energy_and_motion": "Sr 99%"}, {"frequency_cm-1": 246, "symmetry": "Eu", "allowed_in": "infrared", "gruneisen_parameter": 1.48, "slope_cm-1_per_GPa": 9.8, "kinetic_energy_and_motion": "N 97%; stretches Sr–N"}, {"frequency_cm-1": 247, "symmetry": "Eg", "allowed_in": "Raman", "gruneisen_parameter": 1.41, "slope_cm-1_per_GPa": 9.5, "kinetic_energy_and_motion": "N 97%; stretches Sr–N"}, {"frequency_cm-1": 349, "symmetry": "A2u", "allowed_in": "infrared", "gruneisen_parameter": 1.0, "slope_cm-1_per_GPa": 9.5, "kinetic_energy_and_motion": "N 96%; stretches Sr–N"}, {"frequency_cm-1": 354, "symmetry": "B1g", "allowed_in": "Raman", "gruneisen_parameter": 0.88, "slope_cm-1_per_GPa": 8.4, "kinetic_energy_and_motion": "N 97%; stretches Sr–N"}], "bulk_modulus_GPa": 37, "percent_change_of_axes_for_1_percent_of_volume": {"a": 0.3, "c": 0.41}}, "structure": {"origin_choice": 2, "cell": {"a": 5.237, "c": 30.694}, "sites": [["Sr", "8e", 0, 0.25, 0.1253], ["Sr", "8e", 0, 0.25, 0.793], ["In", "8e", 0, 0.25, 0.2835], ["N", "4a", 0, 0.75, 0.125]], "relaxed_in": "r²SCAN", "starting_structure": "a calculated one from the Materials Project"}, "ground_state": {"method": "r²SCAN", "program": "dft", "energy_above_hull_meV_per_atom": 0, "magnetic_order": "none"}, "notes_on_the_results": {"notes": ["If it's really a metal, free electrons largely hide the infrared lines.", "Its stability wasn't tested further by a spectrum from frozen waves."]}, "run_times": {"this_property": ["r²SCAN relaxation in a fixed cell, 5 runs (14 atoms, 200 k-points, spin-polarised): from 24 s (1 step) to 41 s (3 steps) on 16 vCPUs (AMD EPYC), summing to 2.6 min.", "r²SCAN DFPT Γ-point phonons with their ground state, 3 runs (14 atoms, 200 k-points): 30 to 31 min each on 16 vCPUs (AMD EPYC), summing to 91 min.", "Together these used 25 vCPU-hours."]}}